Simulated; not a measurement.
{"formula": "Ba5Ga2Bi", "space_group": "I4/mcm", "property": "magnetic moments under pressure", "method": {"name": "r²SCAN, from cells of slightly less and more volume with the shape and atoms relaxed, at 0 K", "program": "dft", "known_error": "In our tests of r²SCAN on three strongly magnetic metals, the net moment's fall with pressure was within 12% of the measured one in two of them, but three times too small in YFe₂, and in 29 crystals whose d ln m/d ln V was 1 or more, another meta-GGA found no magnetic order in half, and typically differed by a factor of two in the rest."}, "notes": ["The values leave out spin–orbit coupling."], "caution": "The crystal's structure or ground state is in some doubt; see the notes after the results.", "structure": {"cell": {"a": 9, "c": 16.402}, "sites": [["Ba", "4c", 0, 0, 0], ["Ba", "16l", 0.1771, 0.6771, 0.1419], ["Ga", "8h", 0.3983, 0.8983, 0], ["Bi", "4a", 0, 0, 0.25]], "relaxed_in": "r²SCAN", "starting_structure": "a calculated one from the Alexandria database"}, "values": {"log_moment_slope_with_log_volume": 0.64, "hydrostatic_bulk_modulus_GPa": 22.0}, "ground_state": {"method": "r²SCAN", "program": "dft", "energy_above_hull_meV_per_atom": 0, "magnetic_order": "ferromagnetic", "kind_of_order_is_decided_in_this_method": false}, "notes_on_the_results": {"notes": ["With 2% less and more volume (steps of 0.02 in ln V), and the shape and atoms relaxed, in the same magnetic order, the pressure changes by +0.46 and −0.42 GPa, which is a bulk modulus of 22.0 GPa. Each 1% of volume changes a by 0.25% and c by 0.50%.", "The integral of the spin density's size, which is 0.29 μB per atom, changes by −1.22% when squeezed and by +1.36% when stretched, so d ln m/d ln V is 0.64. The net moment changes by −0.024 and +0.027 μB per formula unit.", "The remaining notes are on the crystal's structure and ground state.", "The magnetic order is undecided, since the lowest states are too close to rank with confidence. DFT often gives a metal weak moments that the real one lacks, so this one's may not be real."]}, "run_times": {"this_property": ["r²SCAN relaxation in a fixed cell, 7 runs (16 atoms, 147 k-points, spin-polarised): from 30 s (1 step) to 52 s (3 steps) on 16 vCPUs (AMD EPYC), summing to 4.6 min."]}}